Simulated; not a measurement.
{"formula": "Ti2Al0.5Ga0.5C", "space_group": "P6_3/mmc", "property": "random alloy", "of": {"alloy": "Ti2Al1-xGaxC", "x": 0.5}, "method": {"name": "r²SCAN on a special quasirandom cell of 64 atoms, at 0 K and without the entropy of mixing", "program": "The DFT code, and icet 4.0 for the arrangement", "known_error": "We have no test on such alloys, and in our tests on six alloys of two metals, the mixing energy missed the measured or fitted one by 17 meV per atom on average, and by 48 in Cu–Au."}, "notes": ["Neither end member was found to have moments, and the cell was calculated without spin.", "The distances are means over each shared site's 12 nearest atoms.", "Our list of phases has no other structure of this formula, so none was compared."], "structure": {"cell": {"a": 3.06, "c": 13.542}, "sites": [["Ti", "4f", "1/3", "2/3", 0.5845], [{"Al": 0.5, "Ga": 0.5}, "2c", "1/3", "2/3", 0.25], ["C", "2a", 0, 0, 0]], "relaxed_in": "r²SCAN", "starting_structure": "one between the relaxed Ti2AlC and Ti2GaC, both begun in the structure of Ti2AlC, which is a calculated one from the Materials Project"}, "values": {"mixing_energy_meV_per_atom": 3.3, "interaction_parameter_eV_per_shared_site": 0.052, "formation_energy_eV_per_atom": -0.819, "density_g_per_cm3": 4.72, "volume_Å3_per_atom": 13.73, "volume_above_vegards_law_percent": 0.0, "mean_nearest_neighbour_distances_Å": {"Ti–Al": 2.86, "Ti–Ga": 2.85, "Al–Al": 3.04, "Al–Ga": 3.06, "Ga–Ga": 3.1}}, "ground_state": {"method": "r²SCAN", "program": "dft", "energy_above_hull_meV_per_atom": 3}, "notes_on_the_results": {"notes": ["The mixing energy takes the end members on the cell's own k-points, and would be 3.1 meV per atom with them on their usual meshes. In our tests on small cells of metals, the k-points left errors of up to 4 meV per atom in the mixing energy.", "The structure is the supercell's average, in Ti2AlC's symmetry, and the atoms lie up to 0.06 Å from its sites. A learned potential took the relaxation's first steps, and DFT finished it.", "The formation energy is relative to ω-Ti (lower in r²SCAN than its usual form), fcc Al, α-Ga and graphite."]}, "run_times": {"this_property": ["r²SCAN single point, 12 runs (8 atoms): from 6 s (432 k-points, light settings) to 87 s (960 k-points) on 4 vCPUs, summing to 5.5 min.", "r²SCAN single point (64 atoms, 120 k-points): 13 min on 16 vCPUs (AMD EPYC).", "r²SCAN relaxation, 2 runs (8 atoms, 432 k-points): 37 s (5 steps) and 49 s (7 steps) on 4 vCPUs.", "r²SCAN relaxation (64 atoms, 60 k-points, 4 steps): 20 min on 16 vCPUs (AMD EPYC).", "r²SCAN single point with band energies, 2 runs (8 atoms, 507 k-points, bands at 164 k-points): 8 to 15 s each on 4 vCPUs.", "The learned potential PET-MAD, first guess at the structure, which DFT may not use (8 atoms): 12 s on 4 vCPUs (AMD EPYC).", "The learned potential PET-MAD, relaxations of the shaken end members, with the choice of their supercell (64 atoms): 37 s on 4 vCPUs (AMD EPYC).", "icet and the learned potential PET-MAD, search for a special quasirandom structure, and its relaxation to start DFT from (64 atoms): 33 s on 4 vCPUs (AMD EPYC).", "Together these used 9.4 vCPU-hours.", "Its runs, timed or not, include those on its pure end members."]}}